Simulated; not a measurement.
{"material": "amorphous SiO₂/largely crystalline HfO₂ with an oxide layer of 75% Ta and 25% Li", "family": "dipole layers between amorphous silica and largely crystalline hafnia", "design": {"dopant": "Li", "codopant": "Ta", "share": 75}, "added_cations_1e14_per_cm2": {"Li": 1.81, "Ta": 5.44}, "method": "Learned potentials made this structure. NEP89 quenched the two films, and PET-MAD relaxed them, and then, with every mass set to 25 u, melted the middle of the stack at 5000 K, held it at 3200 K for 4.5 ps, cooled it to 1400 K in 9 ps and then to 100 K, and relaxed it. r²SCAN at 500 eV (PAW, Γ point, dipole correction) then relaxed it for up to 12 steps, towards 0.12 eV/Å. Atoms tagged 0 stayed where the potentials put them, and those tagged 2 moved as one body. The undoped stacks' and crystalline oxides' values were calculated beforehand in the DFT code, with the same PAW files. A threshold shift is the vacuum step of a blank, which is the same stack with a layer of HfO₂, less this stack's.", "check_against_measurements": "This method missed its check: for six elements, differences between mean shifts were 0.32 V off, where 0.25 was allowed and predicting no change gives 0.44. That supports a large change's direction, and not its size. The other quantities are unchecked. No measured shift was compared for Li.", "limits": "There is no silicon channel, gate metal or fixed charge, and the layer was put at the interface by hand. The potentials have no explicit long-range electrostatics. PET-MAD's energies favour large dipoles more than r²SCAN's do, so it probably exaggerates differences between layers. The slab's free faces can set its gap. The melt's height is fixed by an assumed volume for each oxide, which the added thickness mostly repeats.", "note": "This is one small glass. Its step scatters from glass to glass by 0.6 to 1.2 V, depending on the layer, so only the mean of many is a prediction. A state's shares are as the DFT code divides it among the atoms, and another division would give other shares.", "zero_of_the_shifts": "The blank only adds HfO₂ to HfO₂, which should shift nothing, yet its vacuum step lies 0.26 ± 0.05 V from that of the stack with no layer, for an unknown cause. So the zero of these shifts is unsure by about that much, and those from the blank were mostly more negative than the measured ones.", "threshold_shift_of_all_cells_V": {"mean": -0.517, "standard_error": 0.08, "cells": 126, "mean_from_the_stack_with_no_layer": -0.257}, "r2SCAN": {"vacuum_step_hafnia_less_silica_eV": -1.813, "slab_gap_eV": 3.799, "highest_filled_state_shares": {"O": 0.95, "Si": 0.02, "Hf": 0.0, "Ta": 0.01, "Li": 0.01}, "lowest_empty_state_shares": {"O": 0.35, "Si": 0.01, "Hf": 0.04, "Ta": 0.6, "Li": 0.0}, "threshold_shift_V": -0.082, "largest_force_left_eV_per_angstrom": 0.071, "dopants": {"Li": {"effective_coordination_number": 3.03, "oxygen_bond_angstrom": 1.958, "share_of_its_oxygens_on_Si": 0.5, "share_of_its_oxygens_on_Hf": 0.33}, "Ta": {"effective_coordination_number": 5.12, "oxygen_bond_angstrom": 1.946, "share_of_its_oxygens_on_Si": 0.48, "share_of_its_oxygens_on_Hf": 0.32}}, "Si_O_Si_bridges": 40, "oxygens_on_one_Si": 16, "O_O_bonds": 0}, "structure_from_the_learned_potentials": {"cell_angstrom": [10.5, 10.5, 29.0], "elements": "O O O O Si Si O Si Si Si Si O O Si O O O O Si O O O Si O O O Si Si O Si Si Si Si O O O O Si O O O Si O Si O O O O Si O O O O O O Si Si O Si O O O O O Si O O O O Si O O Hf O O O O O O O O O O O O O O Hf O Hf O Hf O O Hf O O O O O Hf Hf O Hf O O O O O Hf O Hf Hf Hf O Hf O Hf O Hf O O O O O O Hf Hf Hf O Hf O O O Hf Hf Hf O O O O Hf Hf O Ta O O O Ta O Ta O Ta O O Ta O O O Ta O O O O Li O Li O", "tags": "111001101011111101001001001001000101011101111011100000110100111010100101112111121122211222112212121121212222222112221212121211122212112121121112111111111111111111111111", "positions_angstrom": [[1.762, 3.068, 10.381], [9.005, 9.342, 16.239], [3.381, 5.047, 12.479], [1.158, 9.436, 7.258], [10.282, 9.322, 8.065], [4.922, 8.822, 16.823], [10.079, 7.169, 14.392], [3.871, 9.848, 6.573], [2.251, 1.912, 11.428], [7.702, 5.45, 6.524], [3.955, 0.175, 9.477], [3.61, 6.915, 10.552], [1.314, 5.675, 11.008], [7.306, 5.658, 14.844], [7.95, 9.513, 10.281], [0.935, 4.601, 14.207], [6.388, 6.367, 6.325], [10.042, 9.587, 12.136], [8.786, 3.986, 8.917], [4.925, 8.612, 6.403], [10.248, 4.477, 9.33], [4.45, 1.598, 8.894], [5.206, 7.167, 7.086], [0.887, 1.347, 12.118], [5.641, 7.363, 8.651], [8.546, 9.056, 5.485], [6.077, 7.514, 12.574], [4.771, 2.083, 7.381], [7.656, 3.997, 5.79], [1.27, 4.517, 9.866], [1.164, 9.407, 5.647], [3.706, 4.853, 7.981], [9.131, 0.048, 5.888], [4.807, 5.008, 9.214], [3.899, 6.18, 7.045], [7.976, 3.422, 10.231], [9.299, 10.493, 7.517], [10.328, 5.589, 14.878], [6.666, 1.118, 11.164], [6.562, 9.053, 12.299], [9.624, 7.906, 7.604], [9.403, 10.102, 10.705], [2.099, 7.291, 12.859], [7.948, 2.133, 11.229], [5.162, 9.81, 10.158], [0.422, 7.996, 5.239], [2.87, 0.628, 10.592], [6.092, 6.652, 11.171], [5.06, 6.484, 9.918], [3.931, 3.467, 7.149], [6.352, 2.299, 7.249], [4.395, 0.877, 6.338], [0.125, 0.099, 5.181], [2.744, 9.601, 5.388], [9.21, 1.208, 10.769], [0.654, 0.021, 12.973], [9.46, 7.758, 5.969], [6.412, 4.296, 14.611], [7.792, 2.586, 6.595], [8.871, 6.288, 5.748], [8.673, 1.986, 15.459], [6.296, 2.123, 16.467], [7.002, 6.735, 13.663], [8.246, 1.367, 5.606], [6.544, 10.004, 10.98], [8.867, 2.793, 7.806], [3.1, 2.509, 12.638], [2.251, 5.004, 8.68], [7.91, 5.144, 8.13], [2.662, 6.29, 11.738], [3.472, 9.816, 8.161], [10.48, 9.534, 9.637], [1.914, 2.657, 18.3], [3.494, 9.443, 20.075], [1.413, 9.496, 23.816], [5.661, 8.141, 18.168], [0.282, 6.052, 16.401], [10.481, 0.321, 14.402], [5.655, 6.03, 19.783], [6.655, 5.998, 23.819], [6.21, 0.453, 18.784], [5.571, 2.566, 19.926], [1.727, 7.746, 21.999], [9.47, 9.501, 23.766], [9.467, 6.005, 23.774], [0.744, 1.988, 16.745], [0.366, 2.412, 19.786], [5.508, 0.748, 23.387], [4.258, 4.256, 21.806], [8.1, 6.002, 22.297], [6.165, 9.777, 16.335], [4.334, 7.552, 19.721], [4.257, 0.749, 21.801], [6.983, 4.25, 22.003], [7.132, 5.874, 18.318], [6.982, 0.75, 22.003], [3.064, 5.954, 20.158], [4.213, 6.008, 23.764], [8.352, 5.975, 20.129], [3.601, 5.042, 15.174], [5.512, 4.25, 23.391], [4.264, 0.911, 19.472], [6.982, 7.75, 22.005], [4.45, 4.271, 19.648], [1.731, 0.748, 21.999], [9.51, 0.75, 21.813], [9.469, 2.5, 23.768], [6.656, 9.5, 23.819], [1.728, 4.252, 21.993], [2.845, 9.498, 22.283], [4.214, 9.501, 23.756], [9.822, 0.712, 19.807], [1.97, 9.36, 18.398], [0.265, 0.748, 23.394], [9.509, 4.252, 21.814], [5.507, 7.749, 23.391], [8.283, 7.69, 18.219], [0.266, 4.249, 23.394], [0.474, 7.763, 18.028], [0.263, 7.747, 23.397], [0.428, 9.466, 19.838], [1.412, 5.995, 23.817], [8.358, 9.531, 20.056], [1.412, 2.502, 23.81], [3.078, 4.449, 18.084], [0.798, 9.92, 16.858], [6.929, 2.49, 18.451], [2.848, 6.0, 22.286], [8.098, 9.5, 22.295], [4.215, 2.501, 23.755], [9.698, 4.175, 19.685], [6.656, 2.5, 23.815], [3.861, 10.224, 14.8], [3.965, 1.967, 17.681], [8.1, 2.5, 22.293], [9.636, 7.742, 19.726], [2.847, 2.501, 22.281], [7.08, 6.212, 16.322], [8.345, 2.402, 20.121], [9.51, 7.747, 21.813], [0.353, 6.035, 19.89], [1.62, 5.928, 18.342], [7.5, 9.575, 17.887], [4.257, 7.748, 21.803], [9.979, 0.792, 16.161], [5.738, 1.396, 14.209], [0.575, 4.218, 18.192], [8.828, 4.983, 14.728], [7.116, 2.542, 14.536], [7.947, 2.594, 12.791], [2.79, 4.008, 13.984], [3.096, 2.674, 20.131], [4.562, 1.152, 15.877], [8.284, 4.169, 18.231], [5.798, 4.251, 18.054], [0.042, 8.106, 16.117], [2.002, 9.72, 13.179], [2.141, 0.74, 18.925], [8.823, 0.775, 17.952], [3.205, 8.525, 14.179], [1.76, 8.166, 15.428], [4.314, 7.853, 15.729], [3.87, 9.977, 17.394], [3.456, 2.478, 15.221], [0.285, 7.759, 12.701], [2.989, 7.551, 18.225], [4.447, 4.191, 16.597], [4.581, 7.744, 13.115]]}, "structure_after_r2SCAN": {"cell_angstrom": [10.5, 10.5, 29.0], "elements": "O O O O Si Si O Si Si Si Si O O Si O O O O Si O O O Si O O O Si Si O Si Si Si Si O O O O Si O O O Si O Si O O O O Si O O O O O O Si Si O Si O O O O O Si O O O O Si O O Hf O O O O O O O O O O O O O O Hf O Hf O Hf O O Hf O O O O O Hf Hf O Hf O O O O O Hf O Hf Hf Hf O Hf O Hf O Hf O O O O O O Hf Hf Hf O Hf O O O Hf Hf Hf O O O O Hf Hf O Ta O O O Ta O Ta O Ta O O Ta O O O Ta O O O O Li O Li O", "tags": "111001101011111101001001001001000101011101111011100000110100111010100101112111121122211222112212121121212222222112221212121211122212112121121112111111111111111111111111", "positions_angstrom": [[1.737, 3.033, 10.324], [8.976, 9.298, 16.135], [3.457, 5.015, 12.393], [1.158, 9.436, 7.258], [10.282, 9.322, 8.065], [4.91, 8.799, 16.707], [10.104, 7.138, 14.264], [3.871, 9.848, 6.573], [2.233, 1.887, 11.373], [7.702, 5.45, 6.524], [3.955, 0.17, 9.465], [3.616, 6.919, 10.516], [1.333, 5.639, 11.003], [7.308, 5.624, 14.745], [7.944, 9.506, 10.204], [0.93, 4.565, 14.084], [6.388, 6.367, 6.325], [10.007, 9.572, 12.09], [8.786, 3.986, 8.917], [4.925, 8.612, 6.403], [10.24, 4.483, 9.334], [4.45, 1.598, 8.894], [5.206, 7.167, 7.086], [0.876, 1.334, 12.09], [5.641, 7.363, 8.651], [8.546, 9.056, 5.485], [6.109, 7.513, 12.514], [4.771, 2.083, 7.381], [7.656, 3.997, 5.79], [1.267, 4.498, 9.846], [1.164, 9.407, 5.647], [3.706, 4.853, 7.981], [9.131, 0.048, 5.888], [4.814, 4.997, 9.205], [3.899, 6.18, 7.045], [7.96, 3.427, 10.213], [9.299, 10.493, 7.517], [10.329, 5.559, 14.755], [6.671, 1.103, 11.109], [6.613, 9.043, 12.249], [9.624, 7.906, 7.604], [9.387, 10.094, 10.656], [2.12, 7.218, 12.843], [7.947, 2.117, 11.172], [5.15, 9.796, 10.151], [0.422, 7.996, 5.239], [2.844, 0.601, 10.556], [6.117, 6.628, 11.132], [5.069, 6.472, 9.898], [3.931, 3.467, 7.149], [6.352, 2.299, 7.249], [4.395, 0.877, 6.338], [0.125, 0.099, 5.181], [2.744, 9.601, 5.388], [9.21, 1.202, 10.703], [0.659, -0.025, 12.893], [9.46, 7.758, 5.969], [6.4, 4.276, 14.502], [7.792, 2.586, 6.595], [8.871, 6.288, 5.748], [8.667, 1.937, 15.343], [6.294, 2.089, 16.353], [7.033, 6.729, 13.592], [8.246, 1.367, 5.606], [6.55, 9.992, 10.93], [8.867, 2.793, 7.806], [3.11, 2.486, 12.558], [2.251, 5.004, 8.68], [7.91, 5.144, 8.13], [2.697, 6.254, 11.692], [3.472, 9.816, 8.161], [10.498, 9.526, 9.632], [1.916, 2.611, 18.162], [3.481, 9.39, 19.955], [1.399, 9.444, 23.681], [5.65, 8.126, 18.053], [0.27, 6.016, 16.277], [10.51, 0.229, 14.34], [5.64, 5.986, 19.652], [6.642, 5.946, 23.684], [6.194, 0.407, 18.655], [5.564, 2.514, 19.815], [1.714, 7.694, 21.864], [9.457, 9.449, 23.631], [9.453, 5.953, 23.638], [0.742, 1.956, 16.613], [0.354, 2.351, 19.636], [5.494, 0.696, 23.252], [4.244, 4.203, 21.671], [8.086, 5.95, 22.162], [6.153, 9.744, 16.207], [4.325, 7.505, 19.588], [4.244, 0.696, 21.666], [6.969, 4.198, 21.868], [7.129, 5.807, 18.21], [6.968, 0.698, 21.868], [3.049, 5.908, 20.027], [4.2, 5.956, 23.629], [8.341, 5.917, 20.0], [3.57, 5.039, 15.082], [5.498, 4.198, 23.256], [4.258, 0.855, 19.352], [6.968, 7.698, 21.87], [4.442, 4.218, 19.517], [1.717, 0.696, 21.864], [9.496, 0.698, 21.678], [9.456, 2.448, 23.633], [6.642, 9.448, 23.684], [1.714, 4.2, 21.858], [2.832, 9.446, 22.148], [4.201, 9.449, 23.621], [9.809, 0.659, 19.678], [1.965, 9.319, 18.268], [0.251, 0.696, 23.259], [9.495, 4.2, 21.679], [5.493, 7.697, 23.256], [8.273, 7.63, 18.099], [0.252, 4.197, 23.259], [0.47, 7.706, 17.912], [0.249, 7.695, 23.262], [0.414, 9.422, 19.717], [1.398, 5.943, 23.682], [8.339, 9.481, 19.921], [1.398, 2.45, 23.675], [3.08, 4.404, 17.953], [0.739, 9.888, 16.796], [6.919, 2.433, 18.344], [2.834, 5.948, 22.15], [8.084, 9.448, 22.16], [4.201, 2.448, 23.62], [9.698, 4.12, 19.551], [6.642, 2.447, 23.68], [3.832, 10.205, 14.7], [3.98, 1.927, 17.565], [8.086, 2.447, 22.158], [9.633, 7.693, 19.594], [2.833, 2.449, 22.146], [7.072, 6.169, 16.223], [8.336, 2.352, 19.998], [9.496, 7.695, 21.678], [0.338, 5.985, 19.771], [1.62, 5.882, 18.235], [7.487, 9.516, 17.757], [4.243, 7.696, 21.668], [9.967, 0.761, 16.061], [5.727, 1.37, 14.095], [0.577, 4.177, 18.07], [8.827, 4.958, 14.619], [7.105, 2.517, 14.443], [7.969, 2.572, 12.729], [2.792, 3.996, 13.881], [3.083, 2.632, 19.999], [4.556, 1.134, 15.753], [8.288, 4.111, 18.102], [5.799, 4.192, 17.939], [0.023, 8.068, 16.004], [2.002, 9.654, 13.045], [2.147, 0.695, 18.793], [8.795, 0.743, 17.834], [3.205, 8.485, 14.088], [1.753, 8.188, 15.368], [4.298, 7.817, 15.625], [3.856, 9.938, 17.287], [3.451, 2.478, 15.122], [0.304, 7.713, 12.556], [2.988, 7.504, 18.097], [4.443, 4.181, 16.483], [4.607, 7.747, 13.024]]}, "run_times": ["melt and quench of 2 cells with the learned potential PET-MAD, 64 runs (168 atoms): 2,199 to 11,601 s each on 4 vCPUs (AMD EPYC, Intel Xeon).", "r²SCAN relaxation, 127 runs (168 atoms): 124 to 690 s each on 16 vCPUs (AMD EPYC, Intel Xeon).", "HSE06 single point, 4 runs (168 atoms): 436 to 1,161 s each on 16 vCPUs (AMD EPYC, Intel Xeon)."]}